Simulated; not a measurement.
{"formula": "Li2TaO3", "space_group": "Immm", "property": "surface energy and work function", "of": {"face": "(1 0 1)", "terminations": ["TaO, with Li at 0.85 Å beneath it as cut", "LiO, with O at 0.92 Å beneath it as cut"]}, "method": {"name": "r²SCAN on a slab", "program": "dft", "known_error": "In our r²SCAN tests, work functions were 0.2 eV too low on average and up to 0.7 (37 faces of 16 crystals), and five elements' mean surface energies within 21% of measurement; compounds' are untested."}, "notes": ["The surface stress is rough: in our test on one face of a metal, it went from 0.8 to 1.9 N/m with the mesh and the thickness.", "The cut breaks 20.1 Li–O (2.02 to 2.31 Å) and 10.0 Ta–O (2.10 Å) bonds per nm², for the two new faces together.", "The slab's two sides differ, so its energy and stress are their means, and any pair of numbers is in the order of the terminations.", "The slab is bare and stoichiometric. A learned potential (PET-OMat) chose its cut and starting positions, from which r²SCAN relaxed it, with its middle held. A reconstruction may have been missed, and no other thickness was tried.", "The values leave out spin–orbit coupling."], "caution": "Some of these results are doubtful; see the notes after them.", "structure": {"cell": {"a": 2.863, "b": 3.998, "c": 9.543}, "sites": [["Li", "4i", 0, 0, 0.3101], ["Ta", "2a", 0, 0, 0], ["O", "2d", 0.5, 0, 0.5], ["O", "4j", 0.5, 0, 0.1607]], "relaxed_in": "r²SCAN", "starting_structure": "a calculated one from the Alexandria database", "slab": {"atoms": 30, "thickness_A": 13.7, "surface_cell": {"a": 4.0, "b": 5.37, "gamma": 111.9}}}, "values": {"mean_surface_energy_J_per_m2": 0.99, "work_function_eV": [3.11, 2.25], "mean_tensile_surface_stress_averaged_over_directions_N_per_m": 0.4, "outer_atoms_move_out_from_slab_middle_A": [{"Ta": -0.26, "O": -0.08}, {"O": 0.01, "Li": 0.02}]}, "ground_state": {"method": "r²SCAN", "program": "dft", "energy_above_hull_meV_per_atom": 100, "magnetic_order": "none"}, "notes_on_the_results": {"notes": ["Relaxed in a learned potential, the crystal itself gains a little by distorting, which may have lowered this surface energy by up to 0.05 J/m².", "Another cut of this face gives 1.0 J/m²."]}, "run_times": {"this_property": ["The learned potential PET-OMat, first guess at the structure, which DFT may not use (6 atoms): 11 s on 4 vCPUs (AMD EPYC).", "The learned potential PET-OMat, screening and relaxations of candidate slabs, 3 runs (at most 112 atoms): from 30 s (1 face) to 3.5 min (14 faces) on 16 vCPUs, summing to 5.1 min.", "r²SCAN relaxation in a fixed cell, 3 runs (cell with vacuum): from 53 s (30 atoms, 100 k-points, 7 steps) to 67 s (42 atoms, 50 k-points, 9 steps) on 16 vCPUs (AMD EPYC), summing to 3.0 min.", "r²SCAN relaxation in a fixed cell (18 atoms, 130 k-points, cell with vacuum, 6 steps): 49 s on 4 vCPUs (AMD EPYC).", "r²SCAN single point, 3 runs (cell with vacuum): from 39 s (30 atoms, 196 k-points) to 74 s (42 atoms, 98 k-points) on 16 vCPUs, summing to 2.6 min.", "r²SCAN single point (6 atoms, 4,018 k-points): 3 s on one H100 GPU.", "r²SCAN single point, 4 runs: from 25 s (18 atoms, 266 k-points, cell with vacuum) to 43 s (12 atoms, 2,016 k-points) on 4 vCPUs, summing to 2.3 min.", "Together these used 3.1 vCPU-hours and 3 s of an H100.", "These runs were for 4 cuts of its faces together."]}}